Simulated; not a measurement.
{"series": "Capture at the levels of Rh_Ga in crystalline InGaZnO₄, with Ga and Zn ordered in rows", "what_changes": "the charge", "about": "These values are gathered from the members' own records, and the series may have further members that aren't given here. A pair of members is compared in the methods that have both. The methods disagree on it if two put it in opposite orders, each by more than any stated margin, and it's otherwise too close to tell if one is within that margin. Signs are counted likewise. A percentage is null where the mean size is within the margin. Agreement between methods doesn't show that they're right.", "quantities": [{"quantity": "the level above the valence band, in eV", "methods_and_checks": ["DFT, in supercells of 120 to 224 sites, with the screened hybrid HSE06, r²SCAN with 1/ε∞ of exact exchange (DD-r²SCAN), the middle-range hybrid HISS and plain r²SCAN. Each has its own band edges and its own curves, along the line between the two charges' minima. A small v is a vacancy. HSE06's levels passed their lab check, missing 55 measured ones, mostly in Si, Ge and GaN, by 0.13 eV on average (10% of the gap), while HISS's and r²SCAN's failed it. HSE06's differences within a host missed by 0.14 eV, nearly their own mean size, its only three in oxides were about 0.4 eV too shallow, and no gate oxide or silicon nitride was checked."], "members": [{"member": "(+2/+1)", "note": "Its own record has further notes. It's outside the gap in r²SCAN.", "HSE06": 0.61, "DD-r²SCAN": 0.99, "HISS": 0.85, "r²SCAN": -0.03}, {"member": "(+1/0)", "HSE06": 1.48, "DD-r²SCAN": 1.87, "HISS": 1.73, "r²SCAN": 0.81}, {"member": "(0/-1)", "note": "It's outside the gap in r²SCAN.", "HSE06": 2.94, "DD-r²SCAN": 3.43, "HISS": 3.32, "r²SCAN": 2.12}], "agreement": {"margin": 0.03, "all methods": {"on_each_member's_sign": {"disagree": 0}, "on_each_pair's_order": {"agree": 3, "disagree": 0}}, "DD-r²SCAN against HSE06": {"on_each_member's_sign": {"agree": 3, "disagree": 0}, "on_each_pair's_order": {"agree": 3, "disagree": 0}, "mean_difference": 0.42, "mean_absolute_difference_as_percent_of_the_mean_size": 25.0, "mean_absolute_difference_in_changes_between_members_as_percent_of_their_mean_size": 4.7}, "HISS against HSE06": {"on_each_member's_sign": {"agree": 3, "disagree": 0}, "on_each_pair's_order": {"agree": 3, "disagree": 0}, "mean_difference": 0.29, "mean_absolute_difference_as_percent_of_the_mean_size": 17.3, "mean_absolute_difference_in_changes_between_members_as_percent_of_their_mean_size": 6.0}, "r²SCAN against HSE06": {"on_each_member's_sign": {"disagree": 0}, "on_each_pair's_order": {"agree": 3, "disagree": 0}, "mean_difference": -0.71, "mean_absolute_difference_as_percent_of_the_mean_size": 42.3, "mean_absolute_difference_in_changes_between_members_as_percent_of_their_mean_size": 7.7}}}, {"quantity": "the mean of the two charges' relaxation energies, in eV", "methods_and_checks": ["DFT, in supercells of 120 to 224 sites, with the screened hybrid HSE06, r²SCAN with 1/ε∞ of exact exchange (DD-r²SCAN), the middle-range hybrid HISS and plain r²SCAN. Each has its own band edges and its own curves, along the line between the two charges' minima. A small v is a vacancy. These missed their lab check: 20 in HSE06, mostly in GaN, were too large by 0.17 eV on average (53% of their mean), as an offset and not a factor, though changes within a host were good to 28%."], "members": [{"member": "(+2/+1)", "note": "Its own record has further notes.", "HSE06": 1.1, "DD-r²SCAN": 1.19, "HISS": 1.28, "r²SCAN": 0.81}, {"member": "(+1/0)", "HSE06": 1.17, "DD-r²SCAN": 1.23, "HISS": 1.33, "r²SCAN": 0.95}, {"member": "(0/-1)", "note": "r²SCAN's rests on an extended curve.", "DD-r²SCAN": 1.05, "HISS": 1.1, "r²SCAN": 0.86}]}, {"quantity": "the classical barrier to capturing an electron, in eV, where the level is in the gap and the curves give one under 2.5", "methods_and_checks": ["DFT, in supercells of 120 to 224 sites, with the screened hybrid HSE06, r²SCAN with 1/ε∞ of exact exchange (DD-r²SCAN), the middle-range hybrid HISS and plain r²SCAN. Each has its own band edges and its own curves, along the line between the two charges' minima. A small v is a vacancy. These missed their lab check: half of 16 in HSE06 were 0.12 to 2.3 eV where the measured activation energy is under 0.09, so a high one doesn't show that the real capture is slow."], "members": [{"member": "(+2/+1)", "note": "Its own record has further notes. HSE06's, DD-r²SCAN's and HISS's rest on an extended curve."}, {"member": "(+1/0)", "HSE06": 0.02, "r²SCAN": 0.0}, {"member": "(0/-1)", "DD-r²SCAN": 0.04, "HISS": 0.03}]}, {"quantity": "the classical barrier to capturing a hole, in eV, where the level is in the gap and the curves give one under 2.5", "methods_and_checks": ["DFT, in supercells of 120 to 224 sites, with the screened hybrid HSE06, r²SCAN with 1/ε∞ of exact exchange (DD-r²SCAN), the middle-range hybrid HISS and plain r²SCAN. Each has its own band edges and its own curves, along the line between the two charges' minima. A small v is a vacancy. These missed their lab check: half of 16 in HSE06 were 0.12 to 2.3 eV where the measured activation energy is under 0.09, so a high one doesn't show that the real capture is slow."], "members": [{"member": "(+2/+1)", "note": "Its own record has further notes.", "HSE06": 0.05, "DD-r²SCAN": 0.0, "HISS": 0.03}, {"member": "(+1/0)", "note": "HSE06's and DD-r²SCAN's rest on an extended curve.", "HSE06": 0.04, "HISS": 0.05, "r²SCAN": 0.0}, {"member": "(0/-1)", "note": "HSE06's, DD-r²SCAN's and HISS's rest on an extended curve."}]}]}